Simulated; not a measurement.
{"formula": "Tl2SnS3", "space_group": "C2/m", "property": "the band gap in LAK, TASK, mTASK or HLE17, semilocal stand-ins for a hybrid", "method": {"name": "a meta-GGA made for gaps, starting from the crystal as relaxed in r²SCAN+rVV10", "program": "VASP 6.6.1", "settings": {"functional": "TASK"}, "run_in": "TASK", "in_general": "Each meta-GGA is self-consistent on the ground state's structure and magnetic order, without spin–orbit coupling. In our tests against measured gaps, mean errors for s–p semiconductors and wide-gap insulators were: TASK +0.1 and −0.5 eV, mTASK +0.4 and +0.5, LAK −0.2 and −2.4, HLE17 −0.3 and −1.7, and r²SCAN −0.6 and −2.5. All were low for oxides with empty d shells, and TASK averaged −0.7 in oxides and fluorides. VASP gives the levels, and our own scripts find the band edges. Any check in GPAW calls Libxc through a wrapper of our own for LAK and HLE17, and makes some of its PAW files afresh.", "caveats": ["With Tl, Pb or Bi, TASK's gaps lay 0.9 eV over the measured ones on average in our 15 tests, partly for want of spin–orbit coupling."]}, "notes": ["With Tl, Pb or Bi, TASK's gaps lay 0.9 eV over the measured ones on average in our 15 tests, partly for want of spin–orbit coupling."], "values": {"band_gap_in_TASK_in_eV": 1.72, "excess_of_the_least_direct_gap_over_the_band_gap_in_TASK_in_eV": 0}, "structure": {"cell": {"a": 22.97, "b": 3.851, "c": 7.376, "beta": 93.69}, "sites": [["Tl", "4i", 0.0076, 0, 0.2535], ["Tl", "4i", 0.1614, 0, 0.7854], ["Sn", "4i", 0.3496, 0, 0.7224], ["S", "4i", 0.2172, 0, 0.2815], ["S", "4i", 0.4099, 0, 0.4742], ["S", "4i", 0.4139, 0, 0.9874]], "relaxed_in": "r²SCAN+rVV10", "starting_structure": "a measured one from the Crystallography Open Database"}, "notes_on_the_results": {"notes": ["Band gap in TASK, by VASP, on the structure that r²SCAN+rVV10 gave: 1.72 eV, direct, at Γ.", "Band gap in r²SCAN+rVV10 itself, by our DFT code in the ground state: 1.07 eV, indirect, from Γ to the zone-boundary point k = (0.5, 0.5, 0). Here k is in the reciprocal axes of the conventional cell."]}, "run_times": {"this_calculation": ["VASP, TASK ground state and band-edge search (12 atoms, 36 k-points): 6.8 min on 16 vCPUs (Intel Xeon)."]}}